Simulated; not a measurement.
{"formula": "Ti9O17", "space_group": "P-1", "property": "band gap", "method": {"name": "HSE06, without phonons or spin–orbit coupling", "program": "dft", "known_error": "In our tests on seven magnetic oxides of Ti or V, HSE06's gap was 0.9 to 2.2 eV wider than the measured one."}, "notes": ["HSE06 can hold up moments and open a false gap in a compound that is really a metal, as many with one d electron or a mixed valence are.", "Coordinates of k are in the reciprocal axes of the conventional cell.", "The remaining notes are on the crystal's structure and ground state.", "r²SCAN+U can choose the wrong magnetic order, or give one to a crystal that really has none.", "A U can give moments to a compound with one d electron that really has none, as it does the metal SrVO₃, and VO₂, whose ions really pair."], "values": {"band_gap_eV": 1.28, "gap_type": "indirect, but nearly direct", "valence_top_at": "zone-boundary point k = (0.5, −0.5, 0)", "conduction_bottom_at": "zone-boundary point k = (0.5, 0, 0)", "least_direct_gap_eV": 1.3, "least_direct_gap_at": "zone-boundary point k = (0.5, 0, 0)", "sizes_of_the_largest_moments_within_atomic_spheres_μB": {"Ti": 0.6}}, "structure": {"cell": {"a": 5.552, "b": 7.138, "c": 14.78, "alpha": 96.51, "beta": 90.69, "gamma": 108.36}, "sites": [["Ti", "1a", 0, 0, 0], ["Ti", "1c", 0, 0.5, 0], ["Ti", "2i", 0.1577, 0.3993, 0.775], ["Ti", "2i", 0.1651, 0.902, 0.7737], ["Ti", "2i", 0.252, 0.4092, 0.3386], ["Ti", "2i", 0.2609, 0.9103, 0.3436], ["Ti", "2i", 0.2964, 0.3107, 0.5418], ["Ti", "2i", 0.3032, 0.8103, 0.5451], ["Ti", "2i", 0.4193, 0.8026, 0.1174], ["Ti", "2i", 0.4274, 0.3, 0.1101], ["O", "2i", 0.0384, 0.8224, 0.4543], ["O", "2i", 0.0415, 0.1144, 0.7281], ["O", "2i", 0.0503, 0.6303, 0.1252], ["O", "2i", 0.0944, 0.7578, 0.6432], ["O", "2i", 0.1294, 0.2881, 0.0367], ["O", "2i", 0.1413, 0.6156, 0.3065], ["O", "2i", 0.1985, 0.263, 0.2241], ["O", "2i", 0.211, 0.0277, 0.8933], ["O", "2i", 0.2851, 0.686, 0.805], ["O", "2i", 0.2948, 0.0157, 0.0788], ["O", "2i", 0.2924, 0.5317, 0.4772], ["O", "2i", 0.3481, 0.1882, 0.4051], ["O", "2i", 0.351, 0.6624, 0.987], ["O", "2i", 0.384, 0.449, 0.658], ["O", "2i", 0.4664, 0.1132, 0.5694], ["O", "2i", 0.4576, 0.413, 0.8439], ["O", "2i", 0.4886, 0.9487, 0.2495]], "relaxed_in": "r²SCAN+U (U = 1.4 eV on Ti)", "starting_structure": "a measured one from the Crystallography Open Database"}, "ground_state": {"method": "r²SCAN+U", "program": "dft", "energy_above_hull_meV_per_atom": 4, "band_gap_eV": 0.61, "magnetic_order": "antiferromagnetic"}, "run_times": {"this_property": ["HSE06 single point with band energies (52 atoms, 18 k-points, bands at 5 k-points, spin-polarised): 24 min on 32 vCPUs (Intel Xeon)."]}}